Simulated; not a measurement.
{"formula": "LaMnInS3", "space_group": "P2_1/m", "property": "Bader charges", "method": {"name": "r²SCAN+rVV10, with Bader's analysis of the density", "program": "our DFT code", "known_error": "In our tests on over 100 crystals, our DFT code's and VASP's mean charges of an element differed by 0.01 e in the median, and by about 0.3 e at most, in perchlorates, where our DFT code's match a calculation with all the electrons."}, "notes": ["A Bader charge is not an oxidation state: in a salt it's usually smaller, and in an alloy it also counts how the atoms share the space.", "Our own script averages the atoms' charges, and gives any maximum of the density on a bond between two like atoms of a non-metal or metalloid to those atoms.", "The remaining notes are on the crystal's structure and ground state.", "A non-collinear magnetic order, of which none was calculated, may be lower.", "Without a U, the gap in r²SCAN+rVV10 of a compound with moments on an open d shell can be several times too narrow.", "r²SCAN+rVV10 can choose the wrong magnetic order, or give one to a crystal that really has none."], "values": {"mean_charges_e": {"La": 1.9, "Mn": 1.17, "In": 0.63, "S": -1.23}, "mean_basin_volumes_Å3": {"La": 20.9, "Mn": 13.1, "In": 29.5, "S": 28.2}}, "structure": {"cell": {"a": 7.469, "b": 4.126, "c": 9.74, "beta": 99.37}, "sites": [["La", "2e", 0.2326, 0.25, 0.4197], ["Mn", "2e", 0.983, 0.25, 0.8862], ["In", "2e", 0.5755, 0.25, 0.1546], ["S", "2e", 0.039, 0.25, 0.655], ["S", "2e", 0.1834, 0.25, 0.0997], ["S", "2e", 0.5202, 0.25, 0.6581]], "relaxed_in": "r²SCAN+rVV10", "starting_structure": "a calculated one from the Open Quantum Materials Database"}, "ground_state": {"method": "r²SCAN+rVV10", "program": "our DFT code", "energy_above_hull_meV_per_atom": 66, "magnetic_order": "antiferromagnetic"}, "run_times": {"this_property": ["Our DFT code, r²SCAN+rVV10 single point with Bader charges (12 atoms, 120 k-points, spin-polarised): 47 s on 16 vCPUs (AMD EPYC)."]}}